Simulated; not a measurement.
{"formula": "Hf2RhAl3", "space_group": "R-3m", "property": "surface energy and work function", "of": {"face": "(0 0 0 1)", "terminations": ["3 Al, with Hf at 1.60 Å beneath it as cut", "Hf, with Rh at 0.49 Å beneath it as cut"]}, "method": {"name": "r²SCAN on a slab", "program": "dft", "known_error": "In our r²SCAN tests, work functions were 0.2 eV too low on average and up to 0.7 (37 faces of 16 crystals), and five elements' mean surface energies within 21% of measurement; compounds' are untested."}, "notes": ["The surface stress is rough: in our test on one face of a metal, it went from 0.8 to 1.9 N/m with the mesh and the thickness.", "The cut breaks 37.7 Hf–Al (2.99 to 3.08 Å), 12.6 Rh–Al (2.58 Å) and 4.2 Hf–Hf (3.20 Å) bonds per nm², for the two new faces together.", "The slab's two sides differ, so its energy and stress are their means, and any pair of numbers is in the order of the terminations.", "The slab is bare and stoichiometric. A learned potential (PET-OMat) chose its cut and starting positions, from which r²SCAN relaxed it, with its middle held. A reconstruction may have been missed, and no other thickness was tried.", "The values leave out spin–orbit coupling."], "structure": {"cell": {"a": 5.251, "c": 12.546}, "sites": [["Hf", "6c", 0, 0, 0.3724], ["Rh", "3a", 0, 0, 0], ["Al", "9d", 0.5, 0, 0.5]], "relaxed_in": "r²SCAN", "starting_structure": "a calculated one, made by putting other elements into a structure from the Materials Project or the Crystallography Open Database and relaxing it with the learned potential PET-OMat", "slab": {"atoms": 24, "thickness_A": 16.7, "surface_cell": {"a": 5.25, "b": 5.25, "gamma": 120.0}}}, "values": {"mean_surface_energy_J_per_m2": 2.15, "work_function_eV": [4.58, 3.91], "mean_tensile_surface_stress_averaged_over_directions_N_per_m": 2.3, "outer_atoms_move_out_from_slab_middle_A": [{"Al": -0.09}, {"Hf": -0.12}]}, "ground_state": {"method": "r²SCAN", "program": "dft", "energy_above_hull_meV_per_atom": 0, "magnetic_order": "none"}, "run_times": {"this_property": ["The learned potential PET-OMat, first guess at the structure, which DFT may not use (6 atoms): 7 s on 4 vCPUs (Intel Xeon).", "The learned potential PET-OMat, screening and relaxations of candidate slabs, 4 runs (at most 112 atoms): from 30 s (1 face) to 3.5 min (12 faces) on 16 vCPUs, summing to 5.3 min.", "r²SCAN relaxation in a fixed cell, 5 runs (cell with vacuum): from 51 s (24 atoms, 49 k-points, 5 steps) to 3.3 min (48 atoms, 25 k-points, 6 steps) on 16 vCPUs (Intel Xeon), summing to 7.7 min.", "r²SCAN single point, 7 runs: from 32 s (24 atoms, 121 k-points, cell with vacuum) to 3.1 min (48 atoms, 64 k-points, cell with vacuum) on 16 vCPUs, summing to 9.2 min.", "r²SCAN single point, 3 runs (6 atoms): from 58 s (1,936 k-points) to 1.9 min (2,178 k-points) on 4 vCPUs (Intel Xeon), summing to 3.9 min.", "Together these used 6.2 vCPU-hours.", "These runs were for 5 cuts of its faces together."]}}